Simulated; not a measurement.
{"formula": "V2O5", "space_group": "Pmmn", "property": "point defect", "of": {"defect": "interstitial Li"}, "method": {"name": "r²SCAN+rVV10 supercell at one k-point, searched from several starting structures in PBEsol, corrected for its size, and set against HSE06's band edges, with the energies of the states that are stable or nearly so from a larger supercell of 224 atoms", "program": "VASP 6.6.1, with our DFT code for the band edges and the permittivity, and pydefect 0.10.1 for the correction", "known_error": "This sort of defect wasn't checked systematically, but donors' levels deeper than 0.1 eV were 0.4 eV from measured ones on average, and anion vacancies' 0.6 eV; formation energies were 0.5 eV off for Schottky and Frenkel pairs, nearly all in halides, and a like calculation of neutral oxygen vacancies was 0.8 eV off; those tests had no larger supercell."}, "notes": ["Charges from +1 to −1 were calculated, in a supercell of 112 atoms whose images lie 11.0 Å apart. There, at one mean-value k-point, away from Γ, VASP relaxed nine defect structures with PBEsol, and then, with r²SCAN+rVV10, the best at each charge that the defect held. A relaxation stops, often at its first step in the second functional, once it is predicted to gain under 4 meV more in the first or 8 meV in the second, and that gain is counted. One that runs out of steps may have up to 50 meV left. The size correction (after Kumagai and Oba) uses a static permittivity of 5 to 27 by axis.", "Only its likeliest places were calculated, so a lower one may have been missed. Only the nearest neighbours are listed, so longer bonds may be left out. In such a compound of V, HSE06's gap may be too wide as well as too narrow, and the levels' depths err with it. The edges' error also passes into the formation energies of charged states, and of those with a shallow or localised carrier.", "The remaining notes are on the crystal's structure and ground state.", "A real form can lie above another if it is made at high pressure or temperature. DFT can also misrank two forms, as r²SCAN puts rutile above anatase, and hcp Co above bcc.", "In our tests on thirteen oxides of pentavalent V, the gap in r²SCAN was from 13% narrower than the measured one to 30% wider, and more often wider."], "caution": "The crystal's structure or ground state is in some doubt; see the notes after the results.", "structure": {"origin_choice": 2, "cell": {"a": 3.535, "b": 11.564, "c": 4.222}, "sites": [["V", "4e", 0.25, 0.1018, 0.1118], ["O", "2a", 0.25, 0.25, 1.0064], ["O", "4e", 0.25, 0.1032, 0.4852], ["O", "4e", 0.25, 0.5687, 0.9962]], "relaxed_in": "r²SCAN+rVV10", "starting_structure": "a calculated one from the Materials Project"}, "values": {"host_band_gap_eV": 3.26, "stable_charges": [1, 0], "further_charges_may_be_stable": true, "transition_levels": [{"charges": "+1/0", "above_valence_band_eV": 2.83, "below_conduction_band_eV": 0.43, "kind": "electron localised at the defect"}], "formation_energy_with_fermi_level_at_valence_band_top_eV": {"+1": -2.2, "0": 0.63}, "formation_energy_with_fermi_level_in_mid_gap_eV": -0.57, "growth_for_these_energies": {"favours_the_defect": "most", "chemical_potentials_from_elements_at_0_K_eV": {"Li": -3.73}, "in_equilibrium_with": ["solid V₃O₇ from the Materials Project", "solid LiV₃O₈ from the Materials Project"]}, "unpaired_electrons": {"+1": 0, "0": 1}, "capture_of_a_carrier": {"charge_before": 0, "captures": "hole", "zero_phonon_line_eV": 2.83, "relaxation_energy_eV": 0.39, "mean_phonon_energy_meV": 80, "huang_rhys_factor": 4.8, "classical_barrier_to_nonradiative_capture_eV": 3.87, "emission_peak_if_radiative_eV": 2.45, "emission_width_at_300_K_eV": 0.43}}, "ground_state": {"method": "r²SCAN+rVV10", "program": "our DFT code", "energy_above_hull_meV_per_atom": 13, "magnetic_order": "none"}, "notes_on_the_results": {"notes": ["Aligned by the mean electrostatic potential, HSE06's valence-band top lies 0.66 eV below r²SCAN+rVV10's, and its conduction-band bottom 0.59 eV above r²SCAN+rVV10's, whose gap is 2.01 eV with the supercell's settings. Unless it is said below, a deep level stays put while those edges move, so its depth changes by that edge's shift.", "With r²SCAN+rVV10, VASP also relaxed the states that are stable or nearly so in a larger supercell, of 224 atoms whose images lie 14.3 Å apart, and corrected them likewise. That changed their energies by +0.01 eV at +1 and −0.01 eV at 0 with the electron trapped. The results include those changes, while the structures, the relaxation that follows a capture and any other state's energy are the first cell's. Counting from the valence-band top, the first cell alone gave (+1/0) at 2.85 eV.", "At the level (+1/0) the electron is localised on and around one V (one with 5 O neighbours). Its energy is taken from the orbital that it fills, in the distorted cell with that orbital empty, since r²SCAN would spread it out, and moves with the conduction-band bottom from r²SCAN to HSE06. It isn't known whether the defect can turn negative, since no starting structure put a second electron into the first one's distortion.", "At a charge of +1, it has 8 O at 2.16 to 2.59 Å. At a charge of 0 the defect has the localised electron. 42% of its orbital is on one V, with 39% in all on three more V, up to 5.0 Å away. The first V's 5 bonds to O, of 1.60 to 2.01 Å, change by between −0.01 and +0.05 Å.", "From its element at 0 K, whatever else that would form, it costs 3.73 eV less.", "At a charge of 0 the defect can capture a hole from the valence-band top, which frees 2.83 eV. The atoms then move, by 1.4 amu^½ Å in mass-weighted distance, and give 0.39 eV to phonons, so the emission peaks at 2.45 eV. Of that relaxation, 0.21 eV is the correction for the cell's size, mostly for the ions' polarisation beyond it. The motion and its forces are only those within the cell. By the forces that set off that motion, the phonons' mean energy is 80 meV, and so the Huang–Rhys factor is 4.8. That makes the band 0.42 eV wide at half its height in the cold, and 0.43 eV at 300 K. The two states' parabolas cross 3.9 eV up, which is the classical barrier to capture without light. Any error in HSE06's gap passes into these energies. Stiff modes rule the phonons' mean energy, so the Huang–Rhys factor is a lower bound. The hole is taken from its band's edge, though by this method it first traps itself in this crystal, by 0.38 eV, which would lower the zero-phonon line by as much. In our tests in GaN, this method's emission peaks were 0.15 to 0.9 eV too low.", "O₂ is taken as no richer than at 1000 K and 1 bar, and all else is at 0 K. With the Fermi level less than 2.20 eV above the valence-band top its energy is below zero, so it would form until it had pushed the Fermi level back.", "The remaining notes are on the crystal's structure and ground state.", "The crystal's relaxation moved far from the starting structure.", "The crystal lies 13 meV per atom above another structure of this formula, one from our own calculations in space group P4/n."]}, "run_times": {"this_property": ["Our DFT code, r²SCAN single point, 2 runs (14 atoms): 8 s (48 k-points) and 14 s (224 k-points) on 4 vCPUs (AMD EPYC).", "Our DFT code, r²SCAN single point with band energies (14 atoms, 48 k-points, bands at 97 k-points): 6 s on 16 vCPUs (AMD EPYC).", "Our DFT code, r²SCAN single point with band energies, 3 runs (14 atoms): from 8 s (48 k-points, bands at 8 k-points) to 13 s (120 k-points, bands at 4 k-points) on 4 vCPUs (AMD EPYC), summing to 31 s.", "Our DFT code, HSE06 single point with band energies (14 atoms, 64 k-points, bands at 3 k-points): 50 s on 16 vCPUs (AMD EPYC).", "Our DFT code, r²SCAN DFPT Γ-point phonons, permittivity and Born charges with their ground state (14 atoms, 100 k-points, further k-points of its own for the field's response): 26 s on 16 vCPUs (AMD EPYC).", "pydefect, finite-size charge corrections, 18 runs: 2 to 8 s each on 4 vCPUs, summing to 66 s.", "Its runs, timed or not, include those on the perfect crystal, and any on an element, but not those behind its hull of competing phases."]}}